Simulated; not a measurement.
{"material": "Pt3Ga", "space_group": "Pm-3m (221)", "method": "Plane-wave PAW DFT in our DFT code, on a perfect, fully ordered crystal, which may really be disordered, or stable only at another pressure or temperature. The main method, r²SCAN, relaxed it at 0 K within its space group, and searched its primitive cell for a lower electronic or magnetic state. Its Fermi surface is in r²SCAN, PBEsol, LAK (the meta-GGA of Lebeda, Aschebrock and Kümmel), HSE06 and r²SCAN with spin–orbit coupling, all from that structure and any moments, with no further search. Spin–orbit coupling is left out unless it's named. The interpolated bands were cut into sheets at a row of energies, for a thermal mean at 295 K, and Chambers's formula was summed over the electrons' semiclassical orbits on them, without magnetic breakdown. Except in any section on phonons, the scattering isn't calculated. Every state is assumed to have either the same mean free path λ or the same relaxation time, whose size then cancels from the weak-field Hall coefficient.", "definitions": "The Hall tensor R is that of E = (R B) × J, and is negative for electrons. Its mean is a third of its trace. The Hall density is 1/|eR|, from that mean, and counts the carriers only for a single round pocket. ρλ is the resistivity times an equal path, and its mean is that of the mean conductivity. The Hall mobility is the size of the mean R over the mean resistivity, so in an anisotropic metal it mixes directions. It's left out where the anisotropy is extreme, or puts it above the mobility for every choice of axes. The ballistic conductance is per area of the named plane. x lies along a, y in the plane of a and b, and z at right angles to both.", "tests": "Our tests, as shares of a Hall tensor's largest component (or of 0.5e-10 m³/C, if that is more), for assumed scattering: in the main method, finer meshes and sheets moved about 4,000 metals' tensors at 0 K by a median 0.3%, about one in 100 by over 10%, and the worst by 56%. Our own sum over the triangles stands in for the orbits where the usual sheets failed, where ρλ differs over tenfold between directions, or where the tensors at 0 and 295 K lie very far apart. In PBEsol, VASP with BoltzTraP2 repeated 131 cells of up to 8 atoms within a median 2.5% for equal paths and 5% for equal times, though a tenth were over about 20% off, and the worst 73%. The finer settings moved the mean transverse magnetoresistance at 100 T nm by a median 0.3% of itself and up to 20%, where it's over 0.001%. HSE06's k-mesh is twice as coarse as the others', and neither it nor the phonons' meshes were tested.", "lab_check": "Our Hall coefficients missed their lab check, which was fixed beforehand for equal paths. In 15 nonmagnetic compounds at room temperature, two of them silicides and none an aluminide, the main method's differed from the measured ones by a median 59%, with one sign wrong, and 5 of 14 elements' signs were wrong too. For equal times the compounds' differed by 57%, with no sign wrong. With the phonons' own scattering they differed by 39%, with no sign wrong, in the 14 that gave a value. Most of the measurements are of films or were read off figures, and three doubtful ones were left out. Other studies of three of our worst misses, which we looked for only afterwards, differ from those used by up to tenfold and lie nearer to ours, so these figures may overstate our errors up to twofold.", "series": ["The Ga–Pt system: Hall coefficients", "Crystals in Pm-3m with 3 Pt and 1 X in the primitive cell: Hall coefficients"], "doubts": ["Some of these results are doubtful; see the notes after them."], "with_the_phonons'_scattering": {"method": "The linearised Boltzmann equation was solved at 295 K, at each functional's own 0 K lattice and without spin–orbit coupling, with harmonic phonons and their couplings from density-functional perturbation theory. It leaves out thermal expansion, anharmonicity, defects and all other scattering. The mean free path is ρλ over the resistivity, averaged over three axes.", "no_result": {"r²SCAN": "Its harmonic phonons have imaginary modes, of up to 5.1i meV, beside which the scattering has no converged value.", "PBEsol": "Its harmonic phonons have imaginary modes, of up to 4.7i meV, beside which the scattering has no converged value.", "RPBE": "Its harmonic phonons have imaginary modes, of up to 4.5i meV, beside which the scattering has no converged value."}}, "Hall_coefficient_at_295_K_for_assumed_scattering_1e-10_m3_C": {"r²SCAN": {"equal_mean_free_paths": 2.24, "equal_relaxation_times": 0.924}, "PBEsol": {"equal_mean_free_paths": 2.01, "equal_relaxation_times": 0.148}, "LAK": {"equal_mean_free_paths": 2.35, "equal_relaxation_times": 1.42}, "HSE06": {"equal_mean_free_paths": 2.01, "equal_relaxation_times": 1.1}, "r²SCAN with spin–orbit coupling": {"equal_mean_free_paths": 1.57, "equal_relaxation_times": 0.439}}, "its_mean_for_equal_paths": {"sign": "All 5 methods with a value have it positive, though they share that assumption.", "range_across_methods_1e-10_m3_C": 0.78, "as_percent_of_their_mean_size": 38.0}, "from_that_mean": {"r²SCAN": {"sign": "as of holes", "Hall_density_1e22_per_cm3": 2.79, "Hall_density_per_atom": 0.416, "Hall_mobility_for_each_nm_of_path_cm2_V_s": 2.0}, "PBEsol": {"sign": "as of holes", "Hall_density_1e22_per_cm3": 3.11, "Hall_density_per_atom": 0.464, "Hall_mobility_for_each_nm_of_path_cm2_V_s": 1.72}, "LAK": {"sign": "as of holes", "Hall_density_1e22_per_cm3": 2.65, "Hall_density_per_atom": 0.396, "Hall_mobility_for_each_nm_of_path_cm2_V_s": 2.14}, "HSE06": {"sign": "as of holes", "Hall_density_1e22_per_cm3": 3.1, "Hall_density_per_atom": 0.463, "Hall_mobility_for_each_nm_of_path_cm2_V_s": 1.75}, "r²SCAN with spin–orbit coupling": {"sign": "as of holes", "Hall_density_1e22_per_cm3": 3.97, "Hall_density_per_atom": 0.592, "Hall_mobility_for_each_nm_of_path_cm2_V_s": 1.17}}, "by_band_in_r²SCAN_for_equal_paths": {"about": "The bands near the Fermi level, upwards in energy, but for those with next to no part. Two that a screw axis sticks together on a face of the zone count as one.", "bands": [{"percent_of_the_conductivity": 0.3, "part_of_the_mean_Hall_coefficient_1e-10_m3_C": 0.086}, {"percent_of_the_conductivity": 0.4, "part_of_the_mean_Hall_coefficient_1e-10_m3_C": 0.099}, {"percent_of_the_conductivity": 2.1, "part_of_the_mean_Hall_coefficient_1e-10_m3_C": 0.217}, {"percent_of_the_conductivity": 19.8, "part_of_the_mean_Hall_coefficient_1e-10_m3_C": 2.15}, {"percent_of_the_conductivity": 77.5, "part_of_the_mean_Hall_coefficient_1e-10_m3_C": -0.311}]}, "magnetoresistance": {"about": "The rise of the resistivity in a field, in % and to no finer than 0.001, for equal paths. It depends only on the field times the path. A mean is over fields and currents along x, y and z. These values have no lab check.", "transverse_mean": {"r²SCAN": {"100 T nm": 0.85, "1000 T nm": 32.0}, "PBEsol": {"100 T nm": 1.0, "1000 T nm": 31.0}, "LAK": {"100 T nm": 0.8, "1000 T nm": 33.0}, "HSE06": {"100 T nm": 0.71, "1000 T nm": 30.0}, "r²SCAN with spin–orbit coupling": {"100 T nm": 0.55, "1000 T nm": 24.0}}, "longitudinal_mean": {"r²SCAN": {"100 T nm": 0.78, "1000 T nm": 28.0}, "PBEsol": {"100 T nm": 0.87, "1000 T nm": 26.0}, "LAK": {"100 T nm": 0.65, "1000 T nm": 27.0}, "HSE06": {"100 T nm": 0.54, "1000 T nm": 25.0}, "r²SCAN with spin–orbit coupling": {"100 T nm": 0.36, "1000 T nm": 16.0}}}, "Fermi_surface": {"r²SCAN": {"rho_lambda_1e-16_ohm_m2": 11.2, "mean_speed_1e5_m_s": 3.96, "ballistic_conductance_1e15_S_m2": {"(001)": 0.678, "(110)": 0.655, "(111)": 0.673}}, "PBEsol": {"rho_lambda_1e-16_ohm_m2": 11.7, "mean_speed_1e5_m_s": 3.79, "ballistic_conductance_1e15_S_m2": {"(001)": 0.651, "(110)": 0.628, "(111)": 0.647}}, "LAK": {"rho_lambda_1e-16_ohm_m2": 11.0, "mean_speed_1e5_m_s": 4.03, "ballistic_conductance_1e15_S_m2": {"(001)": 0.691, "(110)": 0.667, "(111)": 0.685}}, "HSE06": {"rho_lambda_1e-16_ohm_m2": 11.5, "mean_speed_1e5_m_s": 4.72, "ballistic_conductance_1e15_S_m2": {"(001)": 0.656, "(110)": 0.638, "(111)": 0.657}}, "r²SCAN with spin–orbit coupling": {"rho_lambda_1e-16_ohm_m2": 13.4, "mean_speed_1e5_m_s": 3.87, "ballistic_conductance_1e15_S_m2": {"(001)": 0.57, "(110)": 0.535, "(111)": 0.567}}}, "at_0_K": {"Hall_coefficient_1e-10_m3_C": {"r²SCAN": {"equal_mean_free_paths": 2.27, "equal_relaxation_times": 0.955}}, "largest_change_of_a_component_with_finer_meshes_and_sheets_in_r²SCAN": {"equal_mean_free_paths": {"1e-10_m3_C": 0.004, "percent_of_the_largest_component": 0.2}, "equal_relaxation_times": {"1e-10_m3_C": 0.005, "percent_of_the_largest_component": 0.5}}}, "copper_calculated_likewise": {"Hall_coefficient_at_295_K_1e-10_m3_C": {"with_the_phonons'_scattering": {"r²SCAN": -0.399, "PBEsol": -0.389, "RPBE": -0.477}, "equal_mean_free_paths": {"r²SCAN": -0.357, "PBEsol": -0.358, "LAK": -0.35, "HSE06": -0.375}, "equal_relaxation_times": {"r²SCAN": -0.452, "PBEsol": -0.453, "LAK": -0.444, "HSE06": -0.472}}, "transverse_magnetoresistance_at_100_T_nm_percent": {"r²SCAN": 0.027, "PBEsol": 0.027, "LAK": 0.027, "HSE06": 0.028}}, "structure_in_r²SCAN": {"conventional_cell": {"lengths_A": [3.9081, 3.9081, 3.9081], "angles_deg": [90.0, 90.0, 90.0]}, "primitive_vectors_A": [[3.9081, 0.0, 0.0], [0.0, 3.9081, 0.0], [0.0, 0.0, 3.9081]], "fractional_sites": [["Pt", 0.0, 0.5, 0.5], ["Pt", 0.5, 0.0, 0.5], ["Pt", 0.5, 0.5, 0.0], ["Ga", 0.0, 0.0, 0.0]]}, "notes_on_the_results": {"doubts": ["Its lattice has imaginary harmonic phonons at 295 K in r²SCAN, PBEsol and RPBE, of up to 5.1i meV. Whether the real crystal keeps this structure wasn't calculated. In PBEsol the program warned that its phonons hadn't converged with their meshes."]}, "run_times": ["r²SCAN relaxation of the crystal, with a search for lower electronic states, in our DFT code (4 atoms): 43 s on 32 vCPUs (AMD EPYC 9755).", "r²SCAN Fermi sheets at 295 K, with their orbits in a magnetic field, in our DFT code (4 atoms): 410 s on 16 vCPUs (Intel Xeon).", "r²SCAN Fermi sheets at 0 K, with their orbits in a magnetic field, in our DFT code, 2 runs (4 atoms): 10 to 31 s each on 16 vCPUs (AMD EPYC, AMD EPYC 9755).", "PBEsol Fermi sheets at 295 K, with their orbits in a magnetic field, in our DFT code (4 atoms): 71 s on 16 vCPUs (AMD EPYC).", "LAK Fermi sheets at 295 K, with their orbits in a magnetic field, in our DFT code (4 atoms): 72 s on 16 vCPUs (AMD EPYC).", "HSE06 Fermi sheets at 295 K, with their orbits in a magnetic field, in our DFT code (4 atoms): 74 s on 16 vCPUs (Intel Xeon).", "r²SCAN with spin–orbit coupling Fermi sheets at 295 K, with their orbits in a magnetic field, in our DFT code (4 atoms): 39 s on 16 vCPUs (AMD EPYC).", "r²SCAN phonons and their Hall coefficient, in our DFT code (4 atoms): 672 s on 32 vCPUs (AMD EPYC).", "PBEsol relaxation of the crystal, with a search for lower electronic states, in our DFT code (4 atoms): 27 s on 32 vCPUs (Intel Xeon).", "PBEsol phonons and their Hall coefficient, in our DFT code (4 atoms): 354 s on 32 vCPUs (AMD EPYC).", "RPBE relaxation of the crystal, with a search for lower electronic states, in our DFT code (4 atoms): 26 s on 32 vCPUs (AMD EPYC).", "RPBE phonons and their Hall coefficient, in our DFT code (4 atoms): 657 s on 32 vCPUs (AMD EPYC 9755)."]}